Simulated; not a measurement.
{"material": "amorphous Mg₀.₆Ga₀.₄O₁.₂ on 4H-SiC", "family": "amorphous insulators on GaN and silicon carbide", "design": {"channel": "4H-SiC", "host": "Mg", "guest": "Ga", "share": 0.4, "nitrogen": 0}, "what": "one cell of amorphous Mg₀.₆Ga₀.₄O₁.₂", "formula": "Ga24Mg36O72", "method": "Quenched from the melt with the learned potential PET-MAD, which also gave the vibrations, and relaxed with its cell in r²SCAN (our DFT code). The gap with vibrations is from one snapshot, so its difference from the gap at rest is noisy. A gap is at Γ. It passes over one filled level for every 20 anions, and up to as many empty ones that are spread over fewer than ten atoms. The optical permittivity is from r²SCAN in VASP.", "check_against_measurements": {"summary": "Barriers for holes were compared with 18 photoemission values from three groups, mostly of simple oxides on GaN. A change of insulator within one group's values was 0.63 eV off, against 1.03 eV for predicting no change, but among the metal oxides alone it was hardly better than predicting no change. Barriers for electrons failed the same check (1.6 eV off, no better than no change), and oxynitrides, the interface's own dipole and the other properties are unchecked.", "properties": {"barrier for holes": {"bar": "missed, with an error in a change of 0.63 eV, where 0.5 was allowed and predicting no change gives 1.03", "least_change_taken_as_resolved": "0.65 eV"}}, "failed": {"barrier for electrons": "an error in a change of 1.63 eV, against a bar of 0.50 and 1.60 for predicting no change"}}, "known_limit": "Against 12 measured cases on GaN and SiC, ten of this method's conduction edges were within about 0.8 eV, as often high as low. MgO's was about 3 eV too low, and that of an oxide of Al and Ti 1.5 eV too high. So a change in the barrier for electrons between insulators was no better than predicting none.", "caveats": ["By our own rule, a cell is partly crystallised if its cations' strongest Bragg peak is over half a perfect crystal's. Glassy ones have 0.15 to 0.4 of it, and some lie between.", "The hybrid's gaps of these glasses can miss those of real films by about 2 eV either way. Silica's is 9.9 eV against a measured 8.9 (Afanas'ev and Stesmans, 2000), and MgO's barriers on GaN are 2.3 eV for holes and 0.1 for electrons, against a measured 1.2 and 2.8 (Supardan and colleagues, 2019)."], "quench_ps": 13.8, "partly_crystallised": false, "density_g_cm3": 4.01, "optical_permittivity_zz": 3.15, "gap_ev": {"r2scan": 3.005, "hse06": 4.046, "dielectric_dependent_pbe0": 5.431, "dielectric_dependent_pbe0_with_vibrations": 5.242}, "cations": {"Ga": {"anions_around": 4.5, "median_bond_angstrom": 1.889}, "Mg": {"anions_around": 4.944, "median_bond_angstrom": 2.048}}, "largest_force_left_ev_angstrom": 0.027, "structure_from_learned_potential": {"lattice_angstrom": [[11.662, 0.0, 0.0], [0.0, 11.662, 0.0], [0.0, 0.0, 11.662]], "sites_fractional": [["O", 0.4059, 0.5173, 0.8538], ["O", 0.3372, 0.7803, 0.8111], ["O", 0.3446, 0.959, 0.6351], ["Ga", 0.1257, 0.5578, 0.2871], ["Ga", 0.053, 0.6305, 0.56], ["Mg", 0.9547, 0.0696, 0.1895], ["O", 0.2563, 0.6459, 0.3276], ["O", 0.9606, 0.0936, 0.3773], ["Ga", 0.5161, 0.8455, 0.1669], ["O", 0.6685, 0.4706, 0.9034], ["Ga", 0.3315, 0.4569, 0.205], ["Mg", 0.4303, 0.2446, 0.6306], ["O", 0.5588, 0.3061, 0.5047], ["Ga", 0.1883, 0.2438, 0.1176], ["Mg", 0.7557, 0.3528, 0.9791], ["O", 0.5371, 0.3203, 0.7577], ["Mg", 0.2931, 0.5851, 0.5066], ["Mg", 0.1982, 0.7948, 0.4162], ["O", 0.0551, 0.5414, 0.4254], ["Ga", 0.5656, 0.2301, 0.888], ["Mg", 0.6739, 0.1618, 0.1964], ["Mg", 0.7783, 0.5812, 0.6226], ["O", 0.2711, 0.1983, 0.6724], ["Mg", 0.3678, 0.4658, 0.9993], ["O", 0.9192, 0.7383, 0.981], ["O", 0.3743, 0.8448, 0.2331], ["Ga", 0.4701, 0.7695, 0.8928], ["O", 0.5731, 0.7189, 0.2638], ["O", 0.0322, 0.838, 0.7724], ["O", 0.1824, 0.7165, 0.5628], ["O", 0.0396, 0.8359, 0.3811], ["O", 0.8336, 0.6432, 0.3046], ["O", 0.8776, 0.2684, 0.898], ["O", 0.5078, 0.1698, 0.2196], ["O", 0.6302, 0.948, 0.1576], ["Mg", 0.5378, 0.6461, 0.5851], ["O", 0.7252, 0.6719, 0.0718], ["Mg", 0.8698, 0.5971, 0.1352], ["Mg", 0.6251, 0.0146, 0.9513], ["Mg", 0.6588, 0.9686, 0.3345], ["Mg", 0.3937, 0.0266, 0.7953], ["O", 0.3783, 0.6383, 0.6398], ["Ga", 0.8364, 0.3246, 0.1995], ["Mg", 0.0181, 0.8491, 0.0654], ["O", 0.4642, 0.7444, 0.05], ["O", 0.1994, 0.4094, 0.2819], ["O", 0.8308, 0.1747, 0.1373], ["O", 0.1058, 0.0441, 0.6092], ["O", 0.7766, 0.2126, 0.609], ["Ga", 0.2582, 0.0763, 0.5569], ["O", 0.3204, 0.4099, 0.529], ["Mg", 0.5413, 0.3409, 0.1838], ["Mg", 0.8955, 0.2261, 0.7306], ["O", 0.5091, 0.0987, 0.6681], ["Mg", 0.1379, 0.1371, 0.7624], ["Mg", 0.7804, 0.8348, 0.0697], ["O", 0.1001, 0.5094, 0.6607], ["O", 0.4776, 0.4901, 0.1353], ["Mg", 0.7989, 0.8223, 0.5569], ["O", 0.9164, 0.9484, 0.5537], ["O", 0.6904, 0.9725, 0.59], ["Ga", 0.9066, 0.7618, 0.8262], ["O", 0.8426, 0.4375, 0.0958], ["O", 0.2596, 0.0963, 0.1101], ["Ga", 0.5258, 0.9686, 0.573], ["O", 0.9551, 0.0794, 0.7881], ["O", 0.705, 0.1261, 0.3711], ["O", 0.1705, 0.796, 0.0329], ["Mg", 0.4119, 0.1609, 0.0855], ["Ga", 0.4723, 0.4263, 0.4536], ["O", 0.6008, 0.6952, 0.8399], ["O", 0.3649, 0.8062, 0.4614], ["Ga", 0.9902, 0.9641, 0.6922], ["Mg", 0.3609, 0.953, 0.364], ["O", 0.7879, 0.808, 0.7301], ["Mg", 0.516, 0.1677, 0.388], ["O", 0.3525, 0.1733, 0.4547], ["Mg", 0.2926, 0.6134, 0.7775], ["O", 0.0538, 0.2886, 0.7436], ["Mg", 0.2947, 0.737, 0.1225], ["O", 0.0665, 0.2132, 0.209], ["Ga", 0.0258, 0.2424, 0.3591], ["Ga", 0.5498, 0.4834, 0.8032], ["Ga", 0.696, 0.7037, 0.3656], ["O", 0.6912, 0.1392, 0.8525], ["O", 0.0176, 0.0167, 0.0366], ["O", 0.6081, 0.2764, 0.0346], ["O", 0.1468, 0.6482, 0.8518], ["Mg", 0.8091, 0.0733, 0.4969], ["O", 0.2074, 0.9815, 0.4239], ["O", 0.9022, 0.8813, 0.1829], ["O", 0.5127, 0.9938, 0.4159], ["Ga", 0.6369, 0.8305, 0.7546], ["Mg", 0.1799, 0.8229, 0.8627], ["O", 0.9043, 0.3436, 0.3443], ["Ga", 0.1627, 0.0539, 0.993], ["Mg", 0.7425, 0.3004, 0.4221], ["O", 0.6875, 0.3325, 0.2633], ["O", 0.7689, 0.851, 0.3803], ["Mg", 0.6696, 0.3612, 0.6268], ["Mg", 0.6744, 0.1052, 0.6931], ["O", 0.036, 0.6143, 0.1726], ["Mg", 0.8683, 0.0871, 0.9383], ["O", 0.7806, 0.4405, 0.5222], ["O", 0.2674, 0.5661, 0.0951], ["O", 0.1309, 0.272, 0.4692], ["O", 0.5354, 0.9132, 0.8517], ["O", 0.7749, 0.9485, 0.9558], ["O", 0.5259, 0.8182, 0.6366], ["O", 0.8814, 0.6011, 0.7896], ["O", 0.4634, 0.1155, 0.9323], ["Ga", 0.0352, 0.5473, 0.8005], ["Ga", 0.3519, 0.7974, 0.6243], ["Ga", 0.026, 0.3175, 0.9019], ["O", 0.2185, 0.0062, 0.8552], ["Mg", 0.116, 0.6121, 0.02], ["O", 0.9045, 0.6701, 0.5514], ["O", 0.4127, 0.3649, 0.3187], ["Mg", 0.7414, 0.6167, 0.9113], ["O", 0.0532, 0.4658, 0.9353], ["O", 0.6175, 0.5201, 0.6667], ["O", 0.324, 0.326, 0.0934], ["O", 0.4734, 0.5778, 0.4393], ["O", 0.1347, 0.2212, 0.9647], ["Ga", 0.2732, 0.3101, 0.4057], ["Ga", 0.0479, 0.983, 0.4564], ["O", 0.6842, 0.6894, 0.5181], ["Mg", 0.1602, 0.3457, 0.6248], ["Ga", 0.9071, 0.7953, 0.3133], ["Mg", 0.5777, 0.6183, 0.1162], ["Mg", 0.8898, 0.5118, 0.4172], ["Mg", 0.4204, 0.7051, 0.3442]]}, "structure_after_r2scan": {"lattice_angstrom": [[11.568, 0.104, -0.206], [0.104, 11.566, 0.068], [-0.206, 0.068, 11.457]], "sites_fractional": [["O", 0.3819, 0.5066, 0.8539], ["O", 0.3228, 0.7755, 0.7971], ["O", 0.3517, 0.9643, 0.6349], ["Ga", 0.1237, 0.5638, 0.2935], ["Ga", 0.0711, 0.6502, 0.5626], ["Mg", 0.9583, 0.0576, 0.1879], ["O", 0.2521, 0.6448, 0.3495], ["O", 0.9622, 0.0854, 0.3796], ["Ga", 0.5054, 0.8397, 0.1596], ["O", 0.6491, 0.5026, 0.9322], ["Ga", 0.3296, 0.4574, 0.1907], ["Mg", 0.434, 0.2523, 0.6302], ["O", 0.5724, 0.3038, 0.5013], ["Ga", 0.1842, 0.2186, 0.1055], ["Mg", 0.7537, 0.3779, 0.978], ["O", 0.5439, 0.3286, 0.7626], ["Mg", 0.3014, 0.5629, 0.5057], ["Mg", 0.2029, 0.8005, 0.4162], ["O", 0.0446, 0.5589, 0.4334], ["Ga", 0.5718, 0.2338, 0.8921], ["Mg", 0.6773, 0.166, 0.1942], ["Mg", 0.7877, 0.5775, 0.6404], ["O", 0.2755, 0.1983, 0.6849], ["Mg", 0.2762, 0.4485, 0.9666], ["O", 0.92, 0.6955, 0.9645], ["O", 0.3618, 0.8446, 0.2242], ["Ga", 0.4558, 0.7785, 0.8828], ["O", 0.5728, 0.7584, 0.2881], ["O", 0.0028, 0.8614, 0.8116], ["O", 0.1821, 0.7581, 0.584], ["O", 0.0368, 0.8252, 0.3972], ["O", 0.8327, 0.6411, 0.3092], ["O", 0.8708, 0.2923, 0.8906], ["O", 0.5118, 0.171, 0.2152], ["O", 0.6165, 0.9489, 0.1406], ["Mg", 0.5442, 0.645, 0.5846], ["O", 0.7115, 0.6881, 0.0755], ["Mg", 0.8632, 0.6072, 0.1305], ["Mg", 0.6296, 0.0103, 0.9539], ["Mg", 0.6498, 0.9579, 0.3291], ["Mg", 0.3935, 0.0395, 0.7934], ["O", 0.382, 0.6323, 0.6321], ["Ga", 0.8405, 0.3229, 0.1997], ["Mg", 0.9535, 0.8693, 0.9932], ["O", 0.4511, 0.7438, 0.0409], ["O", 0.2041, 0.4195, 0.2873], ["O", 0.8353, 0.173, 0.1343], ["O", 0.108, 0.042, 0.6177], ["O", 0.7814, 0.2039, 0.6018], ["Ga", 0.2562, 0.0798, 0.5588], ["O", 0.3401, 0.394, 0.5302], ["Mg", 0.5434, 0.3477, 0.1807], ["Mg", 0.9014, 0.2519, 0.7182], ["O", 0.518, 0.1056, 0.6657], ["Mg", 0.1463, 0.144, 0.7922], ["Mg", 0.7516, 0.8489, 0.0946], ["O", 0.1576, 0.5187, 0.6467], ["O", 0.4764, 0.5031, 0.1532], ["Mg", 0.8055, 0.8185, 0.5742], ["O", 0.9138, 0.9498, 0.5685], ["O", 0.6909, 0.945, 0.6365], ["Ga", 0.9413, 0.7086, 0.7945], ["O", 0.8576, 0.4406, 0.0984], ["O", 0.266, 0.0771, 0.1113], ["Ga", 0.5171, 0.9673, 0.5797], ["O", 0.963, 0.109, 0.7914], ["O", 0.7042, 0.1172, 0.3674], ["O", 0.1646, 0.8232, 0.0172], ["Mg", 0.4101, 0.1574, 0.083], ["Ga", 0.4843, 0.4228, 0.4407], ["O", 0.5733, 0.6873, 0.8372], ["O", 0.3666, 0.8143, 0.4567], ["Ga", 0.9876, 0.9811, 0.7081], ["Mg", 0.3583, 0.9601, 0.3589], ["O", 0.7751, 0.7437, 0.758], ["Mg", 0.5204, 0.1657, 0.3871], ["O", 0.3548, 0.1662, 0.4533], ["Mg", 0.2773, 0.6112, 0.7568], ["O", 0.0534, 0.3311, 0.7405], ["Mg", 0.2864, 0.7382, 0.1061], ["O", 0.0729, 0.2032, 0.2102], ["Ga", 0.0331, 0.2298, 0.3606], ["Ga", 0.5364, 0.501, 0.8101], ["Ga", 0.701, 0.7089, 0.3718], ["O", 0.6982, 0.1372, 0.861], ["O", 0.0189, 0.0232, 0.0325], ["O", 0.6205, 0.286, 0.0366], ["O", 0.1137, 0.6554, 0.826], ["Mg", 0.8199, 0.0699, 0.4854], ["O", 0.2022, 0.9862, 0.422], ["O", 0.9005, 0.8768, 0.1745], ["O", 0.5155, 0.994, 0.4201], ["Ga", 0.6371, 0.8279, 0.7493], ["Mg", 0.1713, 0.8275, 0.8401], ["O", 0.9113, 0.3353, 0.3491], ["Ga", 0.1732, 0.9888, 0.0124], ["Mg", 0.7443, 0.295, 0.4311], ["O", 0.6939, 0.3344, 0.2659], ["O", 0.7793, 0.8556, 0.3865], ["Mg", 0.6684, 0.3653, 0.634], ["Mg", 0.6842, 0.1015, 0.6982], ["O", 0.03, 0.6262, 0.1797], ["Mg", 0.8639, 0.1074, 0.9421], ["O", 0.7919, 0.4372, 0.5337], ["O", 0.2498, 0.5719, 0.0884], ["O", 0.1408, 0.2673, 0.4709], ["O", 0.5359, 0.9138, 0.8504], ["O", 0.7908, 0.9456, 0.9649], ["O", 0.5202, 0.8115, 0.6326], ["O", 0.9004, 0.5409, 0.7785], ["O", 0.4681, 0.121, 0.9315], ["Ga", 0.0553, 0.5027, 0.7736], ["Ga", 0.3479, 0.7956, 0.6198], ["Ga", 0.0207, 0.3259, 0.9136], ["O", 0.2257, 0.0009, 0.86], ["Mg", 0.0827, 0.6224, 0.0126], ["O", 0.9337, 0.6951, 0.6175], ["O", 0.415, 0.3546, 0.3127], ["Mg", 0.742, 0.6496, 0.906], ["O", 0.1013, 0.4598, 0.9331], ["O", 0.6229, 0.5213, 0.6782], ["O", 0.3101, 0.3211, 0.0875], ["O", 0.4845, 0.575, 0.4344], ["O", 0.1336, 0.2213, 0.9511], ["Ga", 0.2799, 0.3061, 0.3981], ["Ga", 0.0483, 0.9731, 0.47], ["O", 0.7005, 0.6854, 0.5264], ["Mg", 0.1821, 0.3423, 0.6228], ["Ga", 0.9124, 0.7905, 0.3072], ["Mg", 0.5678, 0.5985, 0.055], ["Mg", 0.89, 0.4972, 0.413], ["Mg", 0.4192, 0.7067, 0.3438]]}, "run_times": ["r²SCAN and HSE06 on the channel's crystal in our DFT code (8 atoms): 8 s on 16 vCPUs (Intel Xeon).", "melt, quench and vibrations of the glass with PET-MAD, 6 runs (132 atoms): 2,598 to 3,046 s each on 4 vCPUs (AMD EPYC).", "r²SCAN relaxation of the glass in our DFT code, 6 runs (132 atoms): 172 to 951 s each on 16 vCPUs (AMD EPYC, Intel Xeon).", "levels of the glass in our DFT code, once with HSE06 and twice with dielectric-dependent PBE0, 6 runs (132 atoms): 370 to 1,791 s each on 16 vCPUs (AMD EPYC, Intel Xeon).", "melt and quench of the insulator on the channel with PET-MAD, 10 runs (301 atoms): 788 to 1,693 s each on 16 vCPUs (AMD EPYC, Intel Xeon).", "r²SCAN relaxation of the stack in our DFT code, 10 runs (397 atoms): 201 to 540 s each on 16 vCPUs (AMD EPYC, Intel Xeon)."]}